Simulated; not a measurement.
{"title": "Selective deposition: Ru(acac)₂(CO)₂ [bis(acetylacetonato)dicarbonylruthenium] on a layer of the inhibitor SiMe₂(NMe₂)₂ [bis(dimethylamino)dimethylsilane] on amorphous SiO₂ with 4.1 OH per nm²", "layer": {"each_molecule_binds_by": "SiMe₂(NMe₂)₂ + H* → SiC₄H₁₂N* + C₂H₇N", "molecules_in_the_full_cell": 3, "molecules_per_nm2": 2.1, "note": "The layer is taken as given here, whether or not it would form and last at a process's temperature."}, "notation": "A star marks what is bound to the surface, and an inhibitor's group is written as its formula in square brackets.", "series": [{"series": "Selective deposition: Ru(acac)₂(CO)₂ [bis(acetylacetonato)dicarbonylruthenium] on a layer of SiMe₂(NMe₂)₂ [bis(dimethylamino)dimethylsilane] on each surface", "what_changes": "the surface"}, {"series": "Selective deposition: each precursor on a layer of SiMe₂(NMe₂)₂ [bis(dimethylamino)dimethylsilane] on amorphous SiO₂ with 4.1 OH per nm²", "what_changes": "the precursor"}, {"series": "Selective deposition: Ru(acac)₂(CO)₂ [bis(acetylacetonato)dicarbonylruthenium] on a layer of each inhibitor on amorphous SiO₂ with 4.1 OH per nm²", "what_changes": "the inhibitor"}], "method": {"slab": "The slab was cut from a glass that the learned potential PET-MAD-S 1.6 quenched from the melt, and that r²SCAN+rVV10 relaxed to zero stress. Its lower part is held, and the cut bonds there are capped with H or OH. That potential chose which silanols to condense, and annealed the top, and r²SCAN+rVV10 then chose among several forms. Learned potentials proposed the layer's packing. For this record DFT relaxed all but the 34 held atoms of the slab's 152 (Si₃₂C₁₂H₄₅N₃O₆₀), in a periodic cell of 12.05 by 12.04 Å at 91° (1.45 nm²) that is 32.5 Å high. Those atoms and that height are the full layer's.", "dft": "Plane-wave PAW DFT in our DFT code, with a cutoff of 540 eV (around which the plane waves fade out), the Γ point alone, Gaussian smearing of 0.01 eV and a dipole correction. Each gas is one molecule in a box, at the same cutoff. Structures were converged on r²SCAN+rVV10's own forces, to 0.05 eV/Å, or at worst 0.1, unless a doubt says otherwise, by our optimiser, in which a learned potential only chooses the next point. Each energy is then a single point with a search for lower electronic states, magnetic ones included. The values in HSE06-D3(BJ), optB88-vdW, rev-vdW-DF2 and ωB97M-V are such single points on r²SCAN+rVV10's structures, and not those methods' own minima or saddles. VASP 6.6.1 repeated r²SCAN+rVV10's single points, with its own PAW datasets and a cutoff of 600 eV.", "search": "The structures were proposed by the potential PET-MAD (PET-MAD-S 1.6, learned from r²SCAN without spin), with D3(BJ) added. For binding, the whole precursor was dropped on the layer from up to 32 starts, and the lowest were briefly annealed with the layer. A reaction's own start counts as bound too, unless the potential's way in to it has a hump that would hinder it. A lower start behind such a hump is noted, or listed as a reaction if it binds by over 1.8 eV. Each search's energies count from the lowest, in DFT, of a few forms of the layer alone, among them any lower one that it had itself made. These reactions were searched, unless a note says otherwise: the sort that is fastest on the clean face and up to two others, at the roomiest places that the layer leaves, and the likeliest of a few sorts of attack on the inhibitor. For each, the precursor was lowered into the layer from up to 32 starts, held with its bonds half made, and annealed. The lowest structures were climbed to saddles, or scanned along those bonds. Where the top was low, the precursor was also drawn back out by stages, to look for a higher point on its way in. DFT then converged the best path's top and its products, but didn't follow the path between them. A saddle has a negative curvature in DFT along the reacting bonds, and may have soft unstable motions besides. Where none was reached, the top is a structure that springs held, without the springs' energy, which can lie above or below the true saddle. Where the way in has a top too, the values are for the one whose free energy at 500 K is estimated to be higher, and each rate takes whichever is higher by its own method and temperature. A second learned potential also annealed some of the best structures, and its structure is used where DFT found that clearly lower. A lower pose or path, or another reaction altogether, may exist.", "states": "All of these are r²SCAN+rVV10's, unless a key names another method. An atom's number is its place in the cell, and a bonded neighbour is any atom within about 1.3 times the sum of the covalent radii, which at a saddle can be a mere contact. Energies count from the surface before the step, with any arriving gas far away. A slab's gap and edges are those of the whole thin slab at its k-points, surface states and underside included, so they aren't the material's own. The dipole is the whole cell's, and is positive where its positive end is on top. The room above a site is the mean distance to the inhibitors' nearest heavy atom from points 1.5, 3 and 4.5 Å above it, each counted up to 6 Å. Positions are those of the precursor and the atoms that hold it, with the vacuum along +z.", "rates": "Rates are by transition-state theory, from each named method's energies on r²SCAN+rVV10's structures, with a value for each temperature. The spread is the range of the methods' logarithms. rev-vdW-DF2 and optB88-vdW are close kin, so their agreement shows little. Gases are ideal, with their translation, rigid rotation, symmetry number and spin. Calculated vibrations are r²SCAN+rVV10's harmonic ones, of the whole molecule and of the surface's light atoms that it engages. A small imaginary one counts as real, and any under 50 cm⁻¹ is raised to that. Estimated vibrations come from a rule of ours, which turns a gas's rigid motions into soft vibrations and is fitted to calculated ones, so their prefactors are only typical ones. On 919 calculated states, most of them outside that fit, it misses the free energy's thermal part by 12% on average (about 13-fold in a rate at 280 °C), and by far more with bulky ligands, so it's shifted to match a like calculated state where there is one. For a bulky precursor that is bonded or reacting on an insulator's layer, that shift instead comes from fits of ours to how tightly its structure is held, made on about 4,000 calculated states. With each face left out in turn, they miss those states' thermal part by 5% on average (about threefold in a rate at 250 °C). They're less sure in the most crowded states, and at a top that is no saddle. Every site is taken to cover 0.2 nm², to match the calculated one, to ignore its neighbours and to trap each molecule that strikes it while it's empty. Desorption follows from that by detailed balance. “At once” marks a constant over kT/h, about 10¹³ s⁻¹, where this theory fails and no spread is given. A reaction's rate is how fast an unreacted site is converted for good, if that were its only reaction. A product can fall back until its by-product leaves, or until a further step uses it up, which is assumed to take a second. Only the time that a site spends unreacted is counted, so a rate can exceed that step's. The rate includes the wait for a molecule, so it can't exceed the collisions, and methods that all reach that limit may still differ on the barrier. Tunnelling, other conformers and a weakly bound molecule's free gliding are left out, so the spread isn't the whole error. These are single steps on an ideal face, and not rates of growth."}, "known_errors": ["This method's transition states missed our check against measurements: r²SCAN+rVV10 put 18 of 19, mostly of small molecules on silicon and metals, lower against the gas than experiments do, and was off by 0.38 eV on average (76% of their mean size, or 3.7 decades in a rate at 250 °C), and rev-vdW-DF2 by 0.30 eV (59%). A second check judged r²SCAN+rVV10's mean errors by pass marks that we fixed beforehand. Its measurements are mostly of small molecules, and its desorptions mostly of weakly bound ones, near 200 K. The 55 free-energy barriers to desorption from metals were 22% off, mostly too high, which passes, but is no better than guessing one value for all (rev-vdW-DF2 was 30% off, mostly too low, and misses). Without Au and Ag r²SCAN+rVV10's error is 32%, which would miss. The 31 on bare oxides and graphite were 18% off, which passes (rev-vdW-DF2 was 29% off, and misses). The 20 prefactors of desorption were 1.5 decades off, mostly too high, which only just passes, but is no better than guessing one value for all. The 16 free-energy barriers to a first reaction on metals were 26% off, mostly too low, which misses (rev-vdW-DF2 was 26% off, mostly too low, and misses). The 14 free-energy barriers to a layer's decomposition on metals were 51% off, mostly too high, which misses, and is no better than guessing one value for all (rev-vdW-DF2 was 50% off, and misses). The worst was four times too high, in a perfect layer that left its fragments no free site, and 3 more layers gave no value. The 10 chances that a precursor reacts at a collision were 4.2 decades off, too high in 8, which misses, and is no better than guessing one value for all (rev-vdW-DF2 was 4.0 decades off, too high in 8, and misses). About half of those references are our estimates from the dose that saturates a face, whereas the calculation is for its best site. The 12 chances that H₂ or CH₄ reacts at a collision with a metal were 1.6 decades off, too high in 12, which passes (rev-vdW-DF2 was 1.0 decades off, too high in 10, and passes). The 43 full layers' densities were 27% off, which misses. On metals the outcome was right for 42 of 43 molecules that react on heating, and 18 of 27 that leave whole, which misses. Another 5 of its slowest cases hadn't ended. No rate was checked for a precursor of Mo, Ru or Hf, on a native oxide, or for any precursor on a layer.", "The layer is one packing in a small periodic cell, on an ideal slab, and a missing molecule repeats in every cell. A real layer has a range of gaps, and boundaries and dirt, and can spread aside to make room. A co-reactant can also change it, as by hydrolysing a silane's remaining ligands. So these numbers don't say whether a real film grows. No barrier in a layer has been checked against a measurement.", "Forty cases on layers were searched again, from another seed and with twice the effort. In r²SCAN+rVV10, 76 bound states moved by 0.06 eV on average (5% of the binding), and three were lower by 0.2 to 0.9 eV. 126 reactions' tops moved by 0.15 eV (13% of their mean distance from the gas's level): 12 were lower by 0.2 to 1.3 eV, and 14 higher by 0.2 to 1.0. So the fastest rate at 250 °C moved over a hundredfold on 17 of 75 faces. Both searches share their potentials and their rules for sites, and can miss the same path.", "Outside the rates, energies are electronic ones, extrapolated to no smearing, with no zero-point, thermal or entropy terms and no spin–orbit coupling. They hold for this slab and coverage, and the slab's size wasn't varied for this case.", "These are calculated steps on ideal slabs, and no forecast of whether or where a film grows, even where the methods agree. A rule that we built on such steps called 22 of 50 published cases of selective deposition rightly (44%), where always saying “no selectivity” gets 25.", "The SiO₂ slab isn't in its lowest form. The values here count from the slab as it was prepared, unless they say otherwise."], "doubts": ["This is one patch of 1.5 nm² of one glass, whose sites differ from each other and from other patches'. It has strained small rings, and hollows about 5 Å deep."], "on_the_full_layer": {"doubts": ["Some of these results are doubtful; see the notes after them."], "the_layer_alone": {"room_above_the_roomiest_site_Å": 3.6, "gap_eV": {"r²SCAN+rVV10": 3.87, "HSE06-D3(BJ)": 4.78}, "band_edges_from_the_vacuum_eV": {"r²SCAN+rVV10": {"highest_filled": -5.0, "lowest_empty": -1.13}, "HSE06-D3(BJ)": {"highest_filled": -5.66, "lowest_empty": -0.88}}, "dipole_e_Å": 0.12}, "binding": {"value": {"quantity": "adsorption energy of the whole precursor, which is negative where it binds", "eV": {"r²SCAN+rVV10": -0.8, "HSE06-D3(BJ)": -0.84, "optB88-vdW": -1.1, "rev-vdW-DF2": -0.74, "ωB97M-V": -0.87, "r²SCAN+rVV10 in VASP": -0.82}, "agreement": "The slab's 5 methods with dispersion agree on the sign, and span 0.36 eV, or 45% of r²SCAN+rVV10's value."}, "held_by": "no bond or hydrogen bond, going by distances", "shortest_distances_Å": {"its H to the face's O": 2.44}, "height_of_its_Ru_above_the_undisturbed_layer's_highest_heavy_atom_Å": 3.0, "bader_charge_of_the_bound_molecule_e": -0.01}, "reactions": [{"sort": "exchange of its acac with the face's O–H", "equation": "O–H* + Ru(acac)₂(CO)₂ → O–Ru(acac)(CO)₂* + Hacac"}, {"sort": "loss of its CO to the gas", "equation": "Ru(acac)₂(CO)₂ → Ru(acac)₂(CO)* + CO"}, {"sort": "an attack at a lone pair of the inhibitor's N", "equation": "[C₄H₁₂NSi]* + Ru(acac)₂(CO)₂ → [C₄H₁₂NSi]Ru(acac)₂(CO)* + CO", "outcome": "DFT converged a saddle, which in the learned potential leads from the whole precursor to the products. On the way in between the inhibitors, the potential found no hump that lay above both its own top of the reaction and a level 1.1 eV under the gas.", "values": [{"quantity": "energy of the saddle, from the layer and the gas apart", "eV": {"r²SCAN+rVV10": 1.47, "HSE06-D3(BJ)": 1.44, "optB88-vdW": 1.23, "rev-vdW-DF2": 1.58, "ωB97M-V": 0.99, "r²SCAN+rVV10 in VASP": 1.45}, "agreement": "The slab's 5 methods with dispersion agree on the sign, and span 0.59 eV, or 40% of r²SCAN+rVV10's value."}, {"quantity": "barrier, from the bound precursor to the saddle", "eV": {"r²SCAN+rVV10": 2.27, "HSE06-D3(BJ)": 2.29, "optB88-vdW": 2.33, "rev-vdW-DF2": 2.32, "ωB97M-V": 1.86, "r²SCAN+rVV10 in VASP": 2.28}, "agreement": "The slab's 5 methods with dispersion span 0.47 eV, or 21% of r²SCAN+rVV10's value."}, {"quantity": "reaction energy with all the products on the surface, from the layer and the gas apart", "eV": {"r²SCAN+rVV10": 0.21, "HSE06-D3(BJ)": 0.17, "optB88-vdW": -0.03, "rev-vdW-DF2": 0.33, "ωB97M-V": -0.31, "r²SCAN+rVV10 in VASP": 0.2}, "agreement": "The slab's 5 methods with dispersion disagree on the sign, and span 0.64 eV, or 305% of r²SCAN+rVV10's value."}, {"quantity": "reaction energy with its last product in the gas, from the layer and the gas apart", "eV": {"r²SCAN+rVV10": 0.41, "HSE06-D3(BJ)": 0.37, "optB88-vdW": 0.22, "rev-vdW-DF2": 0.5, "ωB97M-V": -0.11, "r²SCAN+rVV10 in VASP": 0.4}, "agreement": "The slab's 5 methods with dispersion disagree on the sign, and span 0.61 eV, or 149% of r²SCAN+rVV10's value."}], "notes": ["HSE06-D3(BJ)'s values are less sure, since the program warned of the reaction's top (dispersion reference change)."], "states": [{"state": "the reaction's top", "energy_eV": 1.47, "lengths_Å": {"Ru153–N145": 2.18, "Ru153–C182": 2.57}, "height_of_its_Ru_above_the_undisturbed_layer's_highest_heavy_atom_Å": 2.0, "bonded_neighbours_Å": {"N145": "C144 1.49, C146 1.49, Si135 1.80, Ru153 2.18", "Ru153": "C184 1.77, O174 2.05, O170 2.06, O160 2.09, N145 2.18", "C182": "O183 1.13"}, "bader_charges_e": {"N145": -1.4, "Ru153": 1.32, "C182": 1.2}, "gap_eV": {"r²SCAN+rVV10": 2.4, "HSE06-D3(BJ)": 3.53}, "dipole_e_Å": 0.08}, {"state": "the products on the surface", "energy_eV": 0.21, "lengths_Å": {"Ru153–N145": 2.2, "Ru153–C182": 4.43}, "height_of_its_Ru_above_the_undisturbed_layer's_highest_heavy_atom_Å": 2.0, "bonded_neighbours_Å": {"N145": "C146 1.48, C144 1.49, Si135 1.79, Ru153 2.20", "Ru153": "C184 1.81, O174 2.04, O160 2.05, O170 2.05, O156 2.08, N145 2.20", "C182": "O183 1.13"}, "bader_charges_e": {"N145": -1.4, "Ru153": 1.39, "C182": 1.21}, "gap_eV": {"r²SCAN+rVV10": 2.59, "HSE06-D3(BJ)": 3.82}, "dipole_e_Å": 0.1}, {"state": "the surface without what leaves", "energy_eV": 0.41, "lengths_Å": {"Ru153–N145": 2.21}, "height_of_its_Ru_above_the_undisturbed_layer's_highest_heavy_atom_Å": 2.0, "bonded_neighbours_Å": {"N145": "C146 1.48, C144 1.49, Si135 1.79, Ru153 2.21", "Ru153": "C184 1.81, O174 2.04, O170 2.05, O160 2.05, O156 2.08, N145 2.21"}, "bader_charges_e": {"N145": -1.4, "Ru153": 1.38}, "gap_eV": {"r²SCAN+rVV10": 2.67, "HSE06-D3(BJ)": 3.87}, "dipole_e_Å": 0.08}], "positions_Å": {"the reaction's top": "Si135 12.36 5.09 17.37; C144 10.45 6.66 18.46; N145 11.06 5.31 18.59; C146 10.00 4.30 18.32; Ru153 11.76 5.14 20.65; C154 7.13 5.41 22.40; C155 8.40 4.83 21.84; O156 8.97 5.48 20.92; C157 8.88 3.61 22.35; C158 9.98 2.91 21.85; C159 10.22 1.50 22.33; O160 10.81 3.30 20.96; H161 7.36 6.39 22.84; H162 6.67 4.78 23.16; H163 6.43 5.59 21.59; H164 8.30 3.12 23.12; H165 9.51 1.20 23.09; H166 10.15 0.82 21.48; H167 11.24 1.43 22.72; C168 14.30 8.61 20.98; C169 13.53 7.37 21.35; O170 12.83 6.88 20.40; C171 13.61 6.90 22.67; C172 12.93 5.82 23.25; C173 13.12 5.55 24.72; O174 12.15 5.01 22.66; H175 14.70 8.50 19.97; H176 13.62 9.46 20.97; H177 15.11 8.81 21.68; H178 14.25 7.47 23.33; H179 12.14 5.56 25.20; H180 13.52 4.54 24.85; H181 13.77 6.27 25.20; C182 10.43 7.04 21.78; O183 9.95 7.65 22.61; C184 13.24 4.22 20.34; O185 14.25 3.66 20.23"}}], "rates": {"celsius": [150, 250, 350], "gas_pressure_Pa": 10, "log10_collisions_with_a_site_per_second": [4.1, 4.1, 4.0], "the_whole_molecule": {"vibrations": "estimated", "entropy_of_adsorption_J_per_mol_K_at_250_C_and_1_bar": -208, "desorption": {"log10_prefactor_per_second_at_250_C": 18.7, "arrhenius_activation_energy_eV_at_250_C": {"r²SCAN+rVV10": 0.69, "rev-vdW-DF2": 0.63, "optB88-vdW": 0.99, "HSE06-D3(BJ)": 0.73, "ωB97M-V": 0.76}, "log10_rate_constant_per_second": {"r²SCAN+rVV10": [10.5, 12.1, 13.1], "rev-vdW-DF2": [11.2, 12.7, "at once"], "optB88-vdW": [6.9, 9.2, 10.7], "HSE06-D3(BJ)": [10.0, 11.7, 12.8], "ωB97M-V": [9.7, 11.4, 12.6], "spread": [4.3, 3.5, null]}}, "log10_share_of_sites_taken_if_it_did_not_react": {"r²SCAN+rVV10": [-6.3, -8.0, -9.1], "rev-vdW-DF2": [-7.1, -8.6, -9.6], "optB88-vdW": [-2.8, -5.1, -6.7], "HSE06-D3(BJ)": [-5.9, -7.6, -8.7], "ωB97M-V": [-5.5, -7.3, -8.5], "spread": [4.3, 3.5, 2.9]}}, "reactions": [{"equation": "O–H* + Ru(acac)₂(CO)₂ → O–Ru(acac)(CO)₂* + Hacac"}, {"equation": "Ru(acac)₂(CO)₂ → Ru(acac)₂(CO)* + CO"}, {"equation": "[C₄H₁₂NSi]* + Ru(acac)₂(CO)₂ → [C₄H₁₂NSi]Ru(acac)₂(CO)* + CO, where the inhibitor's group is in square brackets", "vibrations": "estimated", "over_its_transition_state_from_the_bound_molecule": {"log10_prefactor_per_second_at_250_C": 12.1, "arrhenius_activation_energy_eV_at_250_C": {"r²SCAN+rVV10": 2.23, "rev-vdW-DF2": 2.28, "optB88-vdW": 2.29, "HSE06-D3(BJ)": 2.25, "ωB97M-V": 1.82}, "log10_rate_constant_per_second": {"r²SCAN+rVV10": [-14.4, -9.4, -5.9], "rev-vdW-DF2": [-15.0, -9.8, -6.3], "optB88-vdW": [-15.1, -9.9, -6.4], "HSE06-D3(BJ)": [-14.6, -9.5, -6.0], "ωB97M-V": [-9.6, -5.4, -2.6], "spread": [5.5, 4.5, 3.8]}}, "log10_reverse_rate_constant_per_second": {"r²SCAN+rVV10": [-2.3, 0.5, 2.4], "rev-vdW-DF2": [-2.2, 0.6, 2.5], "optB88-vdW": [-2.4, 0.4, 2.3], "HSE06-D3(BJ)": [-2.5, 0.3, 2.3], "ωB97M-V": [-2.9, 0.0, 2.0], "spread": [0.7, 0.6, 0.5]}, "desorption_of_its_by_product": {"log10_prefactor_per_second_at_250_C": 14.0, "arrhenius_activation_energy_eV_at_250_C": {"r²SCAN+rVV10": 0.12, "optB88-vdW": 0.17, "HSE06-D3(BJ)": 0.12, "ωB97M-V": 0.13}, "log10_rate_constant_per_second": {"r²SCAN+rVV10": [12.6, 12.8, 13.0], "rev-vdW-DF2": [12.8, "at once", "at once"], "optB88-vdW": [11.9, 12.3, 12.6], "HSE06-D3(BJ)": [12.6, 12.9, 13.0], "ωB97M-V": [12.5, 12.8, 13.0], "spread": [0.9, null, null]}}, "log10_chance_that_a_colliding_molecule_reacts_before_it_leaves": {"r²SCAN+rVV10": [-24.9, -21.4, -19.0], "rev-vdW-DF2": [-26.2, -22.5, -19.9], "optB88-vdW": [-22.1, -19.1, -17.1], "HSE06-D3(BJ)": [-24.6, -21.2, -18.8], "ωB97M-V": [-19.2, -16.8, -15.2], "spread": [7.0, 5.7, 4.7]}, "log10_rate_per_site_per_second_if_it_were_the_only_reaction": {"r²SCAN+rVV10": [-20.8, -17.3, -15.0], "rev-vdW-DF2": [-22.1, -18.4, -15.8], "optB88-vdW": [-17.9, -15.0, -13.0], "HSE06-D3(BJ)": [-20.5, -17.1, -14.8], "ωB97M-V": [-15.1, -12.7, -11.1], "spread": [7.0, 5.7, 4.7]}}]}, "notes_on_the_results": {"doubts": ["D3's coefficients for Ru switch near these structures, by a step of about 0.12 eV for each such atom, so HSE06-D3(BJ)'s values are less sure."]}}, "on_the_layer_with_one_molecule_missing": {"doubts": ["Some of these results are doubtful; see the notes after them."], "the_layer_alone": {"room_above_the_roomiest_site_Å": 5.0, "gap_eV": {"r²SCAN+rVV10": 3.87, "HSE06-D3(BJ)": 4.79}, "band_edges_from_the_vacuum_eV": {"r²SCAN+rVV10": {"highest_filled": -5.25, "lowest_empty": -1.38}, "HSE06-D3(BJ)": {"highest_filled": -5.95, "lowest_empty": -1.16}}, "dipole_e_Å": -0.1}, "binding": {"value": {"quantity": "adsorption energy of the whole precursor, which is negative where it binds", "eV": {"r²SCAN+rVV10": -1.08, "HSE06-D3(BJ)": -1.19, "optB88-vdW": -1.54, "rev-vdW-DF2": -0.95, "ωB97M-V": -1.32, "r²SCAN+rVV10 in VASP": -1.11}, "agreement": "The slab's 5 methods with dispersion agree on the sign, and span 0.59 eV, or 55% of r²SCAN+rVV10's value."}, "held_by": "hydrogen bonding of its O to the face's H", "shortest_distances_Å": {"its O to the face's H": 1.67}, "height_of_its_Ru_above_the_undisturbed_layer's_highest_heavy_atom_Å": 0.2, "bader_charge_of_the_bound_molecule_e": 0.02, "notes_on_the_results": {"doubts": ["The search met a form of the layer that lies 0.30 eV below the one that it was given, and its energies count from that."]}}, "reactions": [{"sort": "exchange of its acac with the face's O–H", "equation": "O–H* + Ru(acac)₂(CO)₂ → O–Ru(acac)(CO)₂* + Hacac", "outcome": "DFT converged a saddle, which in the learned potential leads from the whole precursor to the products. On the way in between the inhibitors, the potential found no hump that lay above both its own top of the reaction and a level 1.1 eV under the gas.", "values": [{"quantity": "energy of the saddle, from the layer and the gas apart", "eV": {"r²SCAN+rVV10": 0.74, "HSE06-D3(BJ)": 0.58, "optB88-vdW": 0.34, "rev-vdW-DF2": 0.93, "ωB97M-V": 0.51, "r²SCAN+rVV10 in VASP": 0.72}, "agreement": "The slab's 5 methods with dispersion agree on the sign, and span 0.59 eV, or 80% of r²SCAN+rVV10's value."}, {"quantity": "barrier, from the bound precursor to the saddle", "eV": {"r²SCAN+rVV10": 1.82, "HSE06-D3(BJ)": 1.76, "optB88-vdW": 1.87, "rev-vdW-DF2": 1.88, "ωB97M-V": 1.83, "r²SCAN+rVV10 in VASP": 1.82}, "agreement": "The slab's 5 methods with dispersion span 0.12 eV, or 7% of r²SCAN+rVV10's value."}, {"quantity": "that top less the same reaction's on the clean face, each from its own reactants apart, in its own cell and at its own best site, which needn't be the same one", "eV": {"r²SCAN+rVV10": 0.95, "HSE06-D3(BJ)": 0.98, "optB88-vdW": 0.85, "rev-vdW-DF2": 1.06, "ωB97M-V": 0.74}, "agreement": "The slab's 5 methods with dispersion agree on the sign, and span 0.32 eV, or 34% of r²SCAN+rVV10's value."}, {"quantity": "reaction energy with all the products on the surface, from the layer and the gas apart", "eV": {"r²SCAN+rVV10": -0.02, "HSE06-D3(BJ)": 0.02, "optB88-vdW": -0.4, "rev-vdW-DF2": 0.22, "ωB97M-V": -0.23, "r²SCAN+rVV10 in VASP": -0.05}, "agreement": "The slab's 5 methods with dispersion disagree on the sign, and span 0.62 eV."}, {"quantity": "reaction energy with its last product in the gas, from the layer and the gas apart", "eV": {"r²SCAN+rVV10": 0.93, "HSE06-D3(BJ)": 0.84, "optB88-vdW": 0.72, "rev-vdW-DF2": 1.02, "ωB97M-V": 0.73, "r²SCAN+rVV10 in VASP": 0.91}, "agreement": "The slab's 5 methods with dispersion agree on the sign, and span 0.30 eV, or 32% of r²SCAN+rVV10's value."}], "notes": ["HSE06-D3(BJ)'s values are less sure, since the program warned of the reaction's top (dispersion reference change)."], "states": [{"state": "the reaction's top", "energy_eV": 0.74, "lengths_Å": {"H93–O139": 1.45, "Ru136–O92": 2.59, "O92–H93": 1.03, "Ru136–O139": 2.96, "Ru136–O143": 2.06}, "height_of_its_Ru_above_the_undisturbed_layer's_highest_heavy_atom_Å": -0.6, "bonded_neighbours_Å": {"O92": "H93 1.03, Si71 1.62", "H93": "O92 1.03", "Ru136": "C167 1.79, C165 1.86, O153 2.04, O143 2.06, O157 2.08", "O139": "C138 1.26"}, "bader_charges_e": {"O92": -1.5, "H93": 0.66, "Ru136": 1.39, "O139": -1.25}, "gap_eV": {"r²SCAN+rVV10": 2.66, "HSE06-D3(BJ)": 3.66}, "dipole_e_Å": -0.05}, {"state": "the products on the surface", "energy_eV": -0.02, "lengths_Å": {"H93–O139": 0.99, "Ru136–O92": 2.05, "O92–H93": 2.85, "Ru136–O139": 3.85, "Ru136–O143": 2.11}, "height_of_its_Ru_above_the_undisturbed_layer's_highest_heavy_atom_Å": -1.2, "bonded_neighbours_Å": {"O92": "Si71 1.58, Ru136 2.05", "H93": "O139 0.99", "Ru136": "C167 1.85, C165 1.85, O153 2.05, O92 2.05, O157 2.07, O143 2.11", "O139": "H93 0.99, C138 1.30"}, "bader_charges_e": {"O92": -1.49, "H93": 0.65, "Ru136": 1.47, "O139": -1.17}, "gap_eV": {"r²SCAN+rVV10": 2.16, "HSE06-D3(BJ)": 3.23}, "dipole_e_Å": 0.34}, {"state": "the surface without what leaves", "energy_eV": 0.93, "lengths_Å": {"Ru136–O92": 2.08}, "height_of_its_Ru_above_the_undisturbed_layer's_highest_heavy_atom_Å": -1.5, "bonded_neighbours_Å": {"O92": "Si71 1.58, Ru136 2.08", "Ru136": "C167 1.85, C165 1.87, O153 2.00, O157 2.08, O92 2.08, O97 2.27"}, "bader_charges_e": {"O92": -1.5, "Ru136": 1.42}, "gap_eV": {"r²SCAN+rVV10": 2.82, "HSE06-D3(BJ)": 4.12}, "dipole_e_Å": 0.1}], "positions_Å": {"the reaction's top": "Si71 10.24 0.64 14.47; O92 11.03 0.59 15.89; H93 10.81 -0.32 16.33; Ru136 10.91 1.07 18.43; C137 9.47 -3.60 17.49; C138 9.48 -2.09 17.56; O139 10.48 -1.52 17.07; C140 8.34 -1.49 18.13; C141 8.08 -0.17 18.48; C142 6.66 0.21 18.82; O143 8.87 0.83 18.57; H144 8.91 -3.91 16.61; H145 10.49 -3.96 17.38; H146 8.99 -4.04 18.37; H147 7.51 -2.17 18.31; H148 6.64 0.77 19.75; H149 6.00 -0.66 18.89; H150 6.29 0.87 18.03; C151 15.04 0.41 17.46; C152 13.72 0.18 18.12; O153 12.91 1.18 18.04; C154 13.48 -1.03 18.76; C155 12.30 -1.39 19.42; C156 12.22 -2.70 20.14; O157 11.23 -0.71 19.45; H158 15.67 -0.47 17.48; H159 15.57 1.24 17.95; H160 14.88 0.71 16.42; H161 14.28 -1.75 18.76; H162 11.92 -2.53 21.18; H163 13.16 -3.25 20.12; H164 11.44 -3.31 19.68; C165 10.41 2.67 17.63; O166 9.89 3.59 17.19; C167 10.94 1.89 20.03; O168 10.93 2.41 21.05"}, "notes_on_the_results": {"doubts": ["The search met a form of the layer that lies 0.30 eV below the one that it was given, and its energies count from that."]}}, {"sort": "loss of its CO to the gas", "equation": "Ru(acac)₂(CO)₂ → Ru(acac)₂(CO)* + CO", "outcome": "DFT converged a saddle. On the way in between the inhibitors, the potential found no hump that lay above both its own top of the reaction and a level 1.1 eV under the gas.", "doubts": ["Some of these results are doubtful; see the notes after them."], "values": [{"quantity": "energy of the saddle, from the layer and the gas apart", "eV": {"r²SCAN+rVV10": 1.41, "HSE06-D3(BJ)": 1.12, "optB88-vdW": 0.92, "rev-vdW-DF2": 1.61, "ωB97M-V": 0.71, "r²SCAN+rVV10 in VASP": 1.39}, "agreement": "The slab's 5 methods with dispersion agree on the sign, and span 0.90 eV, or 64% of r²SCAN+rVV10's value."}, {"quantity": "barrier, from the bound precursor to the saddle", "eV": {"r²SCAN+rVV10": 2.49, "HSE06-D3(BJ)": 2.31, "optB88-vdW": 2.46, "rev-vdW-DF2": 2.56, "ωB97M-V": 2.03, "r²SCAN+rVV10 in VASP": 2.49}, "agreement": "The slab's 5 methods with dispersion span 0.53 eV, or 21% of r²SCAN+rVV10's value."}, {"quantity": "that top less the same reaction's on the clean face, each from its own reactants apart, in its own cell and at its own best site, which needn't be the same one", "eV": {"r²SCAN+rVV10": 0.6, "HSE06-D3(BJ)": 0.59, "optB88-vdW": 0.46, "rev-vdW-DF2": 0.69, "ωB97M-V": 0.36}, "agreement": "The slab's 5 methods with dispersion agree on the sign, and span 0.33 eV, or 55% of r²SCAN+rVV10's value."}, {"quantity": "reaction energy with all the products on the surface, from the layer and the gas apart", "eV": {"r²SCAN+rVV10": 0.69, "HSE06-D3(BJ)": 0.54, "optB88-vdW": 0.21, "rev-vdW-DF2": 0.93, "ωB97M-V": -0.07, "r²SCAN+rVV10 in VASP": 0.66}, "agreement": "The slab's 5 methods with dispersion disagree on the sign, and span 1.00 eV, or 145% of r²SCAN+rVV10's value."}, {"quantity": "reaction energy with its last product in the gas, from the layer and the gas apart", "eV": {"r²SCAN+rVV10": 0.92, "HSE06-D3(BJ)": 0.78, "optB88-vdW": 0.52, "rev-vdW-DF2": 1.12, "ωB97M-V": 0.19, "r²SCAN+rVV10 in VASP": 0.9}, "agreement": "The slab's 5 methods with dispersion agree on the sign, and span 0.93 eV, or 101% of r²SCAN+rVV10's value."}], "notes": ["HSE06-D3(BJ)'s values are less sure, since the program warned of the reaction's top (dispersion reference change)."], "states": [{"state": "the reaction's top", "energy_eV": 1.41, "lengths_Å": {"Ru136–O76": 3.21, "Ru136–C165": 3.5}, "height_of_its_Ru_above_the_undisturbed_layer's_highest_heavy_atom_Å": -1.3, "bonded_neighbours_Å": {"O76": "Si67 1.61, Si69 1.62", "Ru136": "C167 1.82, O157 1.98, O153 2.01, O139 2.07, O143 2.09", "C165": "O166 1.13"}, "bader_charges_e": {"O76": -1.67, "Ru136": 1.38, "C165": 1.21}, "gap_eV": {"r²SCAN+rVV10": 2.22, "HSE06-D3(BJ)": 3.61}, "dipole_e_Å": 0.3}, {"state": "the products on the surface", "energy_eV": 0.69, "lengths_Å": {"Ru136–O76": 2.32, "Ru136–C165": 5.84}, "height_of_its_Ru_above_the_undisturbed_layer's_highest_heavy_atom_Å": -2.1, "bonded_neighbours_Å": {"O76": "Si67 1.63, Si69 1.65, Ru136 2.32", "Ru136": "C167 1.82, O157 1.99, O153 2.01, O139 2.07, O143 2.11, O76 2.32", "C165": "O166 1.13"}, "bader_charges_e": {"O76": -1.63, "Ru136": 1.39, "C165": 1.21}, "gap_eV": {"r²SCAN+rVV10": 2.71, "HSE06-D3(BJ)": 3.89}, "dipole_e_Å": 0.3}, {"state": "the surface without what leaves", "energy_eV": 0.92, "lengths_Å": {"Ru136–O76": 2.31}, "height_of_its_Ru_above_the_undisturbed_layer's_highest_heavy_atom_Å": -2.1, "bonded_neighbours_Å": {"O76": "Si67 1.63, Si69 1.65, Ru136 2.31", "Ru136": "C167 1.83, O157 2.00, O153 2.01, O139 2.07, O143 2.11, O76 2.31"}, "bader_charges_e": {"O76": -1.63, "Ru136": 1.38}, "gap_eV": {"r²SCAN+rVV10": 2.7, "HSE06-D3(BJ)": 3.91}, "dipole_e_Å": 0.28}], "notes_on_the_results": {"doubts": ["Its saddle wasn't followed down to the reactants and the products.", "The search met a form of the layer that lies 0.30 eV below the one that it was given, and its energies count from that."]}}, {"sort": "an attack at a lone pair of the inhibitor's N", "equation": "[C₄H₁₂NSi]* + Ru(acac)₂(CO)₂ → [C₄H₁₂NSi]Ru(acac)₂(CO)* + CO", "outcome": "DFT converged a saddle, which in the learned potential leads from the whole precursor to the products. On the way in between the inhibitors, the potential found no hump that lay above both its own top of the reaction and a level 1.1 eV under the gas.", "doubts": ["Its by-product was started where a simple model of dispersion holds it well, so it may bind more strongly elsewhere on the surface."], "values": [{"quantity": "energy of the saddle, from the layer and the gas apart", "eV": {"r²SCAN+rVV10": 1.31, "HSE06-D3(BJ)": 1.29, "optB88-vdW": 0.91, "rev-vdW-DF2": 1.42, "ωB97M-V": 0.85, "r²SCAN+rVV10 in VASP": 1.29}, "agreement": "The slab's 5 methods with dispersion agree on the sign, and span 0.57 eV, or 44% of r²SCAN+rVV10's value."}, {"quantity": "barrier, from the bound precursor to the saddle", "eV": {"r²SCAN+rVV10": 2.39, "HSE06-D3(BJ)": 2.47, "optB88-vdW": 2.45, "rev-vdW-DF2": 2.37, "ωB97M-V": 2.17, "r²SCAN+rVV10 in VASP": 2.39}, "agreement": "The slab's 5 methods with dispersion span 0.30 eV, or 13% of r²SCAN+rVV10's value."}, {"quantity": "reaction energy with all the products on the surface, from the layer and the gas apart", "eV": {"r²SCAN+rVV10": 0.27, "HSE06-D3(BJ)": 0.14, "optB88-vdW": -0.13, "rev-vdW-DF2": 0.41, "ωB97M-V": -0.37, "r²SCAN+rVV10 in VASP": 0.25}, "agreement": "The slab's 5 methods with dispersion disagree on the sign, and span 0.78 eV, or 289% of r²SCAN+rVV10's value."}, {"quantity": "reaction energy with its last product in the gas, from the layer and the gas apart", "eV": {"r²SCAN+rVV10": 0.42, "HSE06-D3(BJ)": 0.3, "optB88-vdW": 0.1, "rev-vdW-DF2": 0.54, "ωB97M-V": -0.21, "r²SCAN+rVV10 in VASP": 0.41}, "agreement": "The slab's 5 methods with dispersion disagree on the sign, and span 0.75 eV, or 179% of r²SCAN+rVV10's value."}], "notes": ["HSE06-D3(BJ)'s values are less sure, since the program warned of the reaction's top (dispersion reference change)."], "states": [{"state": "the reaction's top", "energy_eV": 1.31, "lengths_Å": {"Ru136–N128": 2.21, "Ru136–C165": 2.54}, "height_of_its_Ru_above_the_undisturbed_layer's_highest_heavy_atom_Å": 0.5, "bonded_neighbours_Å": {"N128": "C129 1.49, C127 1.49, Si118 1.81, Ru136 2.21", "Ru136": "C167 1.79, O157 2.00, O153 2.04, O143 2.20, N128 2.21", "C165": "O166 1.13"}, "bader_charges_e": {"N128": -1.39, "Ru136": 1.34, "C165": 1.16}, "gap_eV": {"r²SCAN+rVV10": 2.63, "HSE06-D3(BJ)": 3.91}, "dipole_e_Å": -0.55}, {"state": "the products on the surface", "energy_eV": 0.27, "lengths_Å": {"Ru136–N128": 2.21, "Ru136–C165": 6.65}, "height_of_its_Ru_above_the_undisturbed_layer's_highest_heavy_atom_Å": 0.5, "bonded_neighbours_Å": {"N128": "C129 1.49, C127 1.49, Si118 1.81, Ru136 2.21", "Ru136": "C167 1.81, O157 2.03, O153 2.04, O139 2.05, O143 2.12, N128 2.21", "C165": "O166 1.13"}, "bader_charges_e": {"N128": -1.39, "Ru136": 1.38, "C165": 1.2}, "gap_eV": {"r²SCAN+rVV10": 2.46, "HSE06-D3(BJ)": 3.61}, "dipole_e_Å": -0.52}, {"state": "the surface without what leaves", "energy_eV": 0.42, "lengths_Å": {"Ru136–N128": 2.22}, "height_of_its_Ru_above_the_undisturbed_layer's_highest_heavy_atom_Å": 0.5, "bonded_neighbours_Å": {"N128": "C129 1.49, C127 1.49, Si118 1.81, Ru136 2.22", "Ru136": "C167 1.81, O153 2.04, O157 2.04, O139 2.05, O143 2.12, N128 2.22"}, "bader_charges_e": {"N128": -1.39, "Ru136": 1.38}, "gap_eV": {"r²SCAN+rVV10": 2.47, "HSE06-D3(BJ)": 3.63}, "dipole_e_Å": -0.52}], "notes_on_the_results": {"doubts": ["The search met a form of the layer that lies 0.30 eV below the one that it was given, and its energies count from that."]}}], "rates": {"celsius": [150, 250, 350], "gas_pressure_Pa": 10, "log10_collisions_with_a_site_per_second": [4.1, 4.1, 4.0], "the_whole_molecule": {"vibrations": "estimated", "entropy_of_adsorption_J_per_mol_K_at_250_C_and_1_bar": -208, "desorption": {"log10_prefactor_per_second_at_250_C": 18.7, "arrhenius_activation_energy_eV_at_250_C": {"r²SCAN+rVV10": 0.97, "rev-vdW-DF2": 0.84, "optB88-vdW": 1.42, "HSE06-D3(BJ)": 1.07, "ωB97M-V": 1.21}, "log10_rate_constant_per_second": {"r²SCAN+rVV10": [7.2, 9.4, 10.9], "rev-vdW-DF2": [8.7, 10.6, 11.9], "optB88-vdW": [1.7, 5.0, 7.2], "HSE06-D3(BJ)": [5.9, 8.4, 10.0], "ωB97M-V": [4.3, 7.1, 8.9], "spread": [7.0, 5.6, 4.7]}}, "log10_share_of_sites_taken_if_it_did_not_react": {"r²SCAN+rVV10": [-3.1, -5.3, -6.8], "rev-vdW-DF2": [-4.5, -6.5, -7.8], "optB88-vdW": [0.0, -1.0, -3.1], "HSE06-D3(BJ)": [-1.8, -4.3, -6.0], "ωB97M-V": [-0.4, -3.0, -4.9], "spread": [4.5, 5.5, 4.7]}}, "reactions": [{"equation": "O–H* + Ru(acac)₂(CO)₂ → O–Ru(acac)(CO)₂* + Hacac", "vibrations": "calculated and estimated", "over_its_transition_state_from_the_bound_molecule": {"log10_prefactor_per_second_at_250_C": 11.7, "arrhenius_activation_energy_eV_at_250_C": {"r²SCAN+rVV10": 1.78, "rev-vdW-DF2": 1.84, "optB88-vdW": 1.83, "HSE06-D3(BJ)": 1.72, "ωB97M-V": 1.79}, "log10_rate_constant_per_second": {"r²SCAN+rVV10": [-9.5, -5.5, -2.7], "rev-vdW-DF2": [-10.2, -6.0, -3.2], "optB88-vdW": [-10.1, -6.0, -3.1], "HSE06-D3(BJ)": [-8.8, -4.9, -2.3], "ωB97M-V": [-9.7, -5.6, -2.8], "spread": [1.4, 1.1, 0.9]}}, "log10_reverse_rate_constant_per_second": {"r²SCAN+rVV10": [5.5, 7.1, 8.2], "rev-vdW-DF2": [6.1, 7.6, 8.7], "optB88-vdW": [5.8, 7.4, 8.4], "HSE06-D3(BJ)": [7.8, 9.0, 9.8], "ωB97M-V": [5.7, 7.3, 8.4], "spread": [2.3, 1.9, 1.6]}, "desorption_of_its_by_product": {"log10_prefactor_per_second_at_250_C": 19.1, "arrhenius_activation_energy_eV_at_250_C": {"r²SCAN+rVV10": 0.82, "rev-vdW-DF2": 0.68, "optB88-vdW": 0.99, "HSE06-D3(BJ)": 0.7, "ωB97M-V": 0.83}, "log10_rate_constant_per_second": {"r²SCAN+rVV10": [9.3, 11.2, 12.4], "rev-vdW-DF2": [11.0, 12.6, "at once"], "optB88-vdW": [7.2, 9.5, 11.0], "HSE06-D3(BJ)": [10.7, 12.3, "at once"], "ωB97M-V": [9.2, 11.1, 12.4], "spread": [3.8, 3.1, null]}}, "log10_chance_that_a_colliding_molecule_reacts_before_it_leaves": {"r²SCAN+rVV10": [-16.7, -14.9, -13.6], "rev-vdW-DF2": [-18.9, -16.6, -15.1], "optB88-vdW": [-11.9, -11.0, -10.3], "HSE06-D3(BJ)": [-14.7, -13.3, -12.3], "ωB97M-V": [-14.0, -12.7, -11.8], "spread": [7.0, 5.6, 4.8]}, "log10_rate_per_site_per_second_if_it_were_the_only_reaction": {"r²SCAN+rVV10": [-12.6, -10.8, -9.6], "rev-vdW-DF2": [-14.8, -12.6, -11.0], "optB88-vdW": [-10.1, -6.9, -6.3], "HSE06-D3(BJ)": [-10.6, -9.2, -8.2], "ωB97M-V": [-10.1, -8.6, -7.7], "spread": [4.7, 5.7, 4.7]}}, {"equation": "Ru(acac)₂(CO)₂ → Ru(acac)₂(CO)* + CO", "vibrations": "estimated", "over_its_transition_state_from_the_bound_molecule": {"log10_prefactor_per_second_at_250_C": 11.6, "log10_rate_constant_per_second": {"r²SCAN+rVV10": [-17.6, -12.0, -8.2], "rev-vdW-DF2": [-18.4, -12.7, -8.8], "optB88-vdW": [-17.3, -11.7, -8.0], "HSE06-D3(BJ)": [-15.4, -10.3, -6.8], "ωB97M-V": [-12.2, -7.6, -4.5], "spread": [6.2, 5.1, 4.3]}}, "log10_rate_per_site_per_second_if_it_were_the_only_reaction": {"r²SCAN+rVV10": [-20.6, -17.3, -15.1], "rev-vdW-DF2": [-23.0, -19.2, -16.7], "optB88-vdW": [-17.3, -12.7, -11.1], "HSE06-D3(BJ)": [-17.2, -14.6, -12.7], "ωB97M-V": [-12.6, -10.6, -9.4], "spread": [10.4, 8.6, 7.3]}}, {"equation": "[C₄H₁₂NSi]* + Ru(acac)₂(CO)₂ → [C₄H₁₂NSi]Ru(acac)₂(CO)* + CO, where the inhibitor's group is in square brackets", "vibrations": "estimated", "over_its_transition_state_from_the_bound_molecule": {"log10_prefactor_per_second_at_250_C": 11.8, "log10_rate_constant_per_second": {"r²SCAN+rVV10": [-16.1, -10.8, -7.2], "rev-vdW-DF2": [-16.0, -10.7, -7.1], "optB88-vdW": [-16.9, -11.4, -7.7], "HSE06-D3(BJ)": [-17.2, -11.6, -7.9], "ωB97M-V": [-13.5, -8.7, -5.4], "spread": [3.7, 2.9, 2.5]}}, "log10_rate_per_site_per_second_if_it_were_the_only_reaction": {"r²SCAN+rVV10": [-19.2, -16.1, -14.0], "rev-vdW-DF2": [-20.5, -17.2, -14.9], "optB88-vdW": [-16.9, -12.4, -10.8], "HSE06-D3(BJ)": [-18.9, -15.9, -13.8], "ωB97M-V": [-13.9, -11.7, -10.3], "spread": [6.6, 5.5, 4.6]}}]}, "notes_on_the_results": {"doubts": ["D3's coefficients for Ru switch near these structures, by a step of about 0.11 eV for each such atom, so HSE06-D3(BJ)'s values are less sure."]}}, "run_times": ["annealing of the layer with the learned potential PET-MAD and D3(BJ), 2 runs (135 to 152 atoms): 984 to 1,276 s each on 16 vCPUs (AMD EPYC).", "search for the precursor's poses on the layer with the learned potential PET-MAD and D3(BJ), 2 runs (168 to 185 atoms): 875 to 943 s each on 16 vCPUs (AMD EPYC, Intel Xeon).", "search for the precursor's reaction in the layer with the learned potential PET-MAD and D3(BJ), 6 runs (168 to 185 atoms): 3,325 to 5,775 s each on 16 vCPUs (AMD EPYC).", "r²SCAN+rVV10 relaxation of a molecule in our DFT code, with the learned potential PET-MAD choosing the steps (33 atoms): 293 s on 16 vCPUs (AMD EPYC).", "r²SCAN+rVV10 single point of a molecule in our DFT code, with a search for lower electronic states (33 atoms): 55 s on 16 vCPUs (AMD EPYC).", "r²SCAN+rVV10 relaxation in our DFT code, with the learned potential PET-MAD choosing the steps, 26 runs (135 to 185 atoms): 20 to 508 s each on 16 vCPUs (AMD EPYC, Intel Xeon).", "anneals by molecular dynamics, and relaxations with a learned potential, and not DFT, 8 runs (168 to 185 atoms): 41 to 201 s each on one shared H100.", "r²SCAN+rVV10 single point in our DFT code, with a search for lower electronic states, 25 runs (135 to 185 atoms): 85 to 508 s each on 16 vCPUs (AMD EPYC, Intel Xeon).", "r²SCAN+rVV10 search for a saddle in our DFT code, with the learned potential PET-MAD choosing the steps, 9 runs (168 to 185 atoms): 136 to 939 s each on 16 vCPUs (AMD EPYC, Intel Xeon).", "r²SCAN+rVV10 held relaxation in our DFT code, with the learned potential PET-MAD choosing the steps (185 atoms): 450 s on 16 vCPUs (Intel Xeon).", "r²SCAN+rVV10 relaxation of a molecule in our DFT code, with the learned potential PET-MAD choosing the steps, 2 runs (2 to 15 atoms): 14 to 41 s each on 8 vCPUs (AMD EPYC).", "r²SCAN+rVV10 single point of a molecule in our DFT code, with a search for lower electronic states, 2 runs (2 to 15 atoms): 18 to 29 s each on 8 vCPUs (AMD EPYC).", "rev-vdW-DF2 single point in our DFT code, with a search for lower electronic states, 4 runs (135 to 168 atoms): 56 to 133 s each on 16 vCPUs (AMD EPYC, Intel Xeon).", "optB88-vdW single point in our DFT code, with a search for lower electronic states, 4 runs (135 to 168 atoms): 59 to 143 s each on 16 vCPUs (AMD EPYC, Intel Xeon).", "HSE06-D3(BJ) single point in our DFT code, with a search for lower electronic states (152 atoms): 16 s on one H100.", "ωB97M-V single point in our DFT code, with a search for lower electronic states (152 atoms): 43 s on one H100.", "HSE06-D3(BJ) single point in our DFT code, with a search for lower electronic states, 2 runs (152 to 168 atoms): 235 to 419 s each on 16 vCPUs (AMD EPYC).", "ωB97M-V single point in our DFT code, with a search for lower electronic states, 2 runs (152 to 168 atoms): 580 to 945 s each on 16 vCPUs (AMD EPYC).", "rev-vdW-DF2 single point of a molecule in our DFT code, with a search for lower electronic states (33 atoms): 26 s on 16 vCPUs (AMD EPYC).", "optB88-vdW single point of a molecule in our DFT code, with a search for lower electronic states (33 atoms): 89 s on 16 vCPUs (Intel Xeon).", "HSE06-D3(BJ) single point of a molecule in our DFT code, with a search for lower electronic states (33 atoms): 57 s on 16 vCPUs (AMD EPYC).", "ωB97M-V single point of a molecule in our DFT code, with a search for lower electronic states (33 atoms): 780 s on 16 vCPUs (Intel Xeon).", "rev-vdW-DF2 single point of a molecule in our DFT code, with a search for lower electronic states, 2 runs (2 to 15 atoms): 12 to 19 s each on 8 vCPUs (AMD EPYC).", "optB88-vdW single point of a molecule in our DFT code, with a search for lower electronic states, 2 runs (2 to 15 atoms): 10 to 19 s each on 8 vCPUs (AMD EPYC).", "HSE06-D3(BJ) single point of a molecule in our DFT code, with a search for lower electronic states, 2 runs (2 to 15 atoms): 11 to 25 s each on 8 vCPUs (AMD EPYC).", "ωB97M-V single point of a molecule in our DFT code, with a search for lower electronic states, 2 runs (2 to 15 atoms): 28 to 61 s each on 8 vCPUs (AMD EPYC).", "rev-vdW-DF2 single points on 11 structures in our DFT code, with a search for lower electronic states (185 atoms): 735 s on 16 vCPUs (AMD EPYC).", "optB88-vdW single points on 11 structures in our DFT code, with a search for lower electronic states (185 atoms): 1,163 s on 16 vCPUs (Intel Xeon).", "HSE06-D3(BJ) single points on 11 structures in our DFT code, with a search for lower electronic states (185 atoms): 3,284 s on 16 vCPUs (AMD EPYC).", "a run of our DFT code that needed more memory, 2 runs (168 to 185 atoms): 780 to 14,876 s each on 16 vCPUs (Intel Xeon).", "ωB97M-V single points on 11 structures in our DFT code, with a search for lower electronic states (185 atoms): 9,977 s on 32 vCPUs (Intel Xeon).", "HSE06-D3(BJ) single point in our DFT code, with a search for lower electronic states (135 atoms): 20 s on one H200.", "ωB97M-V single point in our DFT code, with a search for lower electronic states (135 atoms): 29 s on one H200.", "rev-vdW-DF2 single points on 10 structures in our DFT code, with a search for lower electronic states (168 atoms): 982 s on 16 vCPUs (Intel Xeon).", "optB88-vdW single points on 10 structures in our DFT code, with a search for lower electronic states (168 atoms): 883 s on 16 vCPUs (Intel Xeon).", "HSE06-D3(BJ) single points on 10 structures in our DFT code, with a search for lower electronic states (168 atoms): 4,770 s on 16 vCPUs (Intel Xeon).", "ωB97M-V single points on 10 structures in our DFT code, with a search for lower electronic states (168 atoms): 16,024 s on 32 vCPUs (Intel Xeon).", "r²SCAN+rVV10 force constants by finite differences in our DFT code, 5 runs (33 to 168 atoms): 240 to 2,029 s each on 16 vCPUs (AMD EPYC, Intel Xeon)."]}